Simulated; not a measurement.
{"formula": "MgC2", "space_group": "P4_2/mnm", "property": "phonon spectrum", "method": {"name": "harmonic phonons by finite displacements in r²SCAN", "program": "Our DFT code for the forces and phonopy 4.13 for the interpolation, with our own scripts for the force constants and sums", "known_error": "In our tests of r²SCAN, 11 of 136 crystals with a measured structure had an imaginary mode, and in 7 crystals whose lowest mode was at 20i to 73i cm⁻¹, VASP's lay within 9 cm⁻¹ of it."}, "notes": ["The force constants are from frozen waves at 15 distinct wavevectors, on a superlattice that is at least 18 Å across.", "The LO–TO splitting is from Born charges and ε∞ found by perturbation theory in our DFT code with r²SCAN.", "The zone's boundary is listed only where a wave doubles the cell.", "The dispersion's lines are in the reciprocal axes of the conventional cell, and run from Γ up to the wave that doubles the primitive cell. A point with * is interpolated, which is least sure for the lowest branches, and can make a real mode imaginary. At ζ = 0 the longitudinal modes have their shift for that direction.", "A negative frequency is an imaginary one.", "The remaining notes are on the crystal's structure and ground state.", "The gap in r²SCAN is typically 20 to 30% too narrow, by our tests."], "caution": "Some of these results are doubtful; see the notes after them.", "structure": {"cell": {"a": 3.936, "c": 4.935}, "sites": [["Mg", "2a", 0, 0, 0], ["C", "4f", 0.3882, 0.3882, 0]], "relaxed_in": "r²SCAN", "starting_structure": "a calculated one from the Materials Project"}, "values": {"has_imaginary_modes": true, "most_imaginary_frequency_cm-1": -118, "most_imaginary_at": "Z", "highest_frequency_cm-1": 1979, "optical_frequencies_at_gamma_cm-1": [-110, -110, 162, 162, 193, 214, 345, 355, 355, 382, 406, 526, 526, 1971, 1978], "frequencies_at_zone_boundary_cm-1": {"Z": [-118, -118, 77, 77, 121, 121, 206, 206, 359, 359, 363, 363, 408, 408, 526, 526, 1974, 1974], "M": [-65, -65, 142, 142, 157, 157, 247, 247, 304, 304, 306, 306, 372, 372, 530, 530, 1978, 1978], "A": [-53, -53, 166, 166, 219, 219, 246, 246, 250, 250, 313, 313, 396, 396, 530, 530, 1978, 1978], "R": [31, 31, 180, 180, 205, 205, 303, 303, 315, 315, 367, 367, 417, 417, 442, 442, 1977, 1977], "X": [76, 76, 134, 134, 217, 217, 266, 266, 317, 317, 390, 390, 399, 399, 424, 424, 1978, 1978]}, "dispersion_cm-1": {"(ζ, 0, 0)": {"ζ = 0": [-110, 0, 0, 0, 137, 162, 193, 214, 225, 345, 355, 355, 382, 406, 526, 573, 1971, 1978], "ζ = 1/8*": [-84, 20, 72, 75, 152, 185, 189, 218, 229, 341, 345, 360, 376, 409, 518, 563, 1971, 1978], "ζ = 1/4": [8, 64, 92, 137, 179, 207, 227, 244, 247, 322, 335, 365, 372, 410, 493, 533, 1973, 1978], "ζ = 3/8*": [62, 85, 105, 159, 188, 224, 241, 295, 303, 307, 336, 369, 386, 408, 449, 485, 1976, 1978], "ζ = 1/2": [76, 76, 134, 134, 217, 217, 266, 266, 317, 317, 390, 390, 399, 399, 424, 424, 1978, 1978]}, "(ζ, ζ, 0)": {"ζ = 0": [-110, 0, 0, 0, 137, 162, 193, 214, 225, 345, 355, 355, 382, 406, 526, 573, 1971, 1978], "ζ = 1/8*": [-99, 33, 44, 101, 166, 187, 212, 221, 257, 336, 344, 357, 371, 410, 527, 535, 1972, 1978], "ζ = 1/4": [-85, 93, 98, 102, 173, 187, 241, 260, 306, 325, 348, 363, 387, 408, 426, 528, 1975, 1979], "ζ = 3/8*": [-73, 42, 130, 143, 161, 223, 233, 267, 277, 311, 313, 323, 369, 390, 493, 530, 1977, 1978], "ζ = 1/2": [-65, -65, 142, 142, 157, 157, 247, 247, 304, 304, 306, 306, 372, 372, 530, 530, 1978, 1978]}, "(0, 0, ζ)": {"ζ = 0": [-110, -110, 0, 0, 0, 162, 162, 193, 345, 355, 355, 382, 406, 467, 526, 526, 1971, 1978], "ζ = 1/8*": [-109, -109, 20, 20, 67, 157, 157, 200, 347, 355, 355, 380, 403, 465, 526, 526, 1971, 1978], "ζ = 1/4*": [-110, -110, 43, 43, 126, 146, 146, 213, 350, 356, 356, 375, 397, 454, 526, 526, 1972, 1977], "ζ = 3/8*": [-115, -115, 65, 65, 130, 130, 173, 219, 356, 358, 358, 369, 395, 433, 526, 526, 1973, 1976], "ζ = 1/2": [-118, -118, 77, 77, 121, 121, 206, 206, 359, 359, 363, 363, 408, 408, 526, 526, 1974, 1974]}}, "density_of_states": {"bin_width_cm-1": 100, "percent_of_modes": [7, 17, 17, 26, 10, 6, 0, 0, 0, 0, 0, 0, 0, 0, 0, 0, 0, 0, 0, 11], "percent_imaginary": 5.6}, "mean_frequency_cm-1": null, "zero_point_energy_meV_per_atom": null, "vibrational_entropy_J_per_K_mol_atoms": null, "isochoric_heat_capacity_J_per_K_mol_atoms": null}, "ground_state": {"method": "r²SCAN", "program": "our DFT code", "energy_above_hull_meV_per_atom": 310, "magnetic_order": "none"}, "notes_on_the_results": {"notes": ["There are imaginary modes at 11 of the 15 wavevectors that were calculated. The lowest calculated mode is 118i cm⁻¹ at Z. It has 52% of its kinetic energy on C and 48% on Mg, and moves the atoms mostly perpendicular to c. So the crystal would distort at 0 K, unless zero-point motion prevents it. Heat can make such a structure stable, which harmonic phonons can't show.", "The optical frequencies at Γ are without the shift of the longitudinal modes, which takes none above the highest.", "The sums over the modes don't count as values, since they need every mode to be real. With every imaginary mode, which is 5.6% of all, taken as a real one of the same size, the sums over the zone give a mean frequency of 462 cm⁻¹, a zero-point energy of 86.0 meV per atom, and at 298 K an entropy of 22.2 and a heat capacity of 18.8 J/(K·mol of atoms). The lowest gap in the spectrum runs from 573 to 1971 cm⁻¹."]}, "run_times": {"this_property": ["Our DFT code, r²SCAN single point, 17 runs: from 6 s (6 atoms, 256 k-points) to 27 s (12 atoms, 128 k-points) on 4 vCPUs (AMD EPYC), summing to 5.3 min.", "Our DFT code, r²SCAN single point, 39 runs: from 10 s (24 atoms, 64 k-points) to 33 s (48 atoms, 32 k-points) on 16 vCPUs (AMD EPYC), summing to 14 min.", "Our DFT code, r²SCAN DFPT permittivity and Born charges with their ground state (6 atoms, 108 k-points, further k-points of its own for the field's response): 13 s on 4 vCPUs (Intel Xeon).", "phonopy, phonon spectrum and thermal properties from given force constants (6 atoms): 2 s on 4 vCPUs (AMD EPYC).", "phonopy, phonon density of states from given force constants (6 atoms): 2 s on 4 vCPUs (AMD EPYC).", "phonopy, phonon dispersion from given force constants (6 atoms): 2 s on 4 vCPUs (AMD EPYC).", "Together these used 4.1 vCPU-hours."]}}